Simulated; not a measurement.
{"formula": "Ti", "space_group": "P6/mmm", "property": "shifts of the vibrations at Γ with pressure", "method": {"name": "harmonic modes at Γ, from force constants by displacements in r²SCAN, in cells with 2% less and more volume, with the shape and atoms relaxed, in the same magnetic order", "program": "The DFT code, with our own scripts for the modes and their slopes", "known_error": "In our only test on a metal, Sb, the slope was nearly twice the measured one, while in 14 insulators without moments, half of 62 measured slopes, all under 10 cm⁻¹ per GPa, were met within 0.4."}, "notes": ["A Grüneisen parameter is −d ln ν/d ln V, and a slope is that times the frequency over the bulk modulus, both at zero pressure and 0 K.", "In our tests, two codes' Grüneisen parameters differed by up to 0.15 for lines above 170 cm⁻¹, and mostly by up to 0.4 for those from 90 to 150, and none under 90 was compared. For a line near 90 cm⁻¹ that pressure softens fast, they were −5.9 and −4.4.", "The k-points can move a metal's low modes far: in our tests a denser mesh raised one by half in one metal, and made a large imaginary one real in another."], "caution": "Some of these results are doubtful; see the notes after them.", "structure": {"cell": {"a": 4.604, "c": 2.802}, "sites": [["Ti", "1a", 0, 0, 0], ["Ti", "2d", "1/3", "2/3", 0.5]], "relaxed_in": "r²SCAN", "starting_structure": "a calculated one from the Materials Project"}, "values": {"highest_mode_slope_cm-1_per_GPa": 2.7, "highest_mode_gruneisen_parameter": 1.18, "least_gruneisen_parameter_of_modes_from_50_cm-1": 1.04, "modes": [{"frequency_cm-1": 145, "symmetry": "E1u", "allowed_in": "infrared", "gruneisen_parameter": 2.4, "slope_cm-1_per_GPa": 3.4}, {"frequency_cm-1": 148, "symmetry": "B1g", "allowed_in": "neither Raman nor infrared", "gruneisen_parameter": 1.5, "slope_cm-1_per_GPa": 2.1}, {"frequency_cm-1": 187, "symmetry": "E2g", "allowed_in": "Raman", "gruneisen_parameter": 1.04, "slope_cm-1_per_GPa": 1.9}, {"frequency_cm-1": 232, "symmetry": "A2u", "allowed_in": "infrared", "gruneisen_parameter": 1.18, "slope_cm-1_per_GPa": 2.7}], "bulk_modulus_GPa": 103, "percent_change_of_axes_for_1_percent_of_volume": {"a": 0.42, "c": 0.17}}, "measured": ["Measured: bulk modulus 107 GPa (equation of state from high pressure-temperature diffraction)."], "ground_state": {"method": "r²SCAN", "program": "dft", "energy_above_hull_meV_per_atom": 0, "magnetic_order": "ferrimagnetic", "kind_of_order_is_decided_in_this_method": false}, "notes_on_the_results": {"notes": ["If it's really a metal, free electrons largely hide the infrared lines.", "A separate calculation of its harmonic spectrum, by frozen waves, found no imaginary mode at its own wavevectors.", "The remaining notes are on the crystal's structure and ground state.", "The magnetic order is undecided, since the lowest states are too close to rank with confidence. DFT often gives a metal weak moments that the real one lacks, so this one's may not be real."]}, "run_times": {"this_property": ["r²SCAN relaxation in a fixed cell, 7 runs (3 atoms, 5,400 k-points, spin-polarised, 1 step): 7 to 11 s each on 16 vCPUs (AMD EPYC), summing to 60 s.", "r²SCAN finite-difference Γ-point phonons with their ground state, 3 runs (3 atoms, 4,508 k-points, spin-polarised): 73 s to 1.7 min each on 16 vCPUs (AMD EPYC), summing to 4.3 min.", "Together these used 85 vCPU-minutes."]}}